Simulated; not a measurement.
{"step": "CH2CHCHC* → CHCHCHC* + H*", "face": "C49-TiSi₂(021)", "about": "Part of a network of reactions for the thermal atomic layer deposition of TiSi2 on itself. The slab was cut from the crystal at rev-vdW-DF2's lattice (a = 3.537, b = 13.585, c = 3.572 Å), and is 8.6 Å thick, with its lowest 56% of atoms held and Si outermost. In rev-vdW-DF2 it had the lowest surface energy, by only 0.1%, of 34 endings of 9 low-index faces that aren't polar, each in its smallest cell, at chemical potentials midway between those of the film's equilibria with its two neighbouring solids. In rev-vdW-DF2's tests of this slab with Cl, CO and an adatom, a finer k-mesh than the energies' moved an energy of adsorption by up to 0.010 eV (0.7%), a wider cell (where the site was the same) by 0.01 eV (0.8%), and more held layers by 0.04 eV (3.3%), where the percentages are of those energies' mean size. By rev-vdW-DF2's static energies this ending would take up more Si even at the film's Si-poor limit, so a lone fragment here binds to a face that would probably be partly covered. The solid TiSi2 of a cycle's reactions is the usual form, against which this one's static energy is -0.015 eV an atom in rev-vdW-DF2. The film is taken to be this form of the crystal, though it may grow in another, or be amorphous.", "method": "Plane-wave PAW DFT in our DFT code. rev-vdW-DF2 made the structures and vibrations, from starts that learned potentials proposed, and r²SCAN+rVV10, optB88-vdW and RPBE are single points on those structures. optB88-vdW is close kin to rev-vdW-DF2, so their agreement shows little, and RPBE has no dispersion, so it binds large fragments too weakly. A star marks what is adsorbed. Each fragment is alone in its cell on a clean face, where a film that grows is crowded and rough. Energies are electronic, with no zero-point energy unless they say so. The slab is Ti30Si60, with its lowest 50 atoms held, in a cell of 1.36 nm² by 25 Å, with a dipole correction. Its k-mesh is 2×2 shifted for structures and 3×3 for energies, which are extrapolated from a Gaussian smearing of 0.2 eV. Each energy had a search for lower electronic states. rev-vdW-DF2's also tested for a magnet, and the other methods have spin only where it found one. Wavenumbers are with the slab held still, so by the reduced mass the stretch of a bond to one of its atoms is too low, by up to about half where that atom is much the lighter. Reactants and products are each at their lowest found, and apart, from runs that aren't among those timed here. Atoms count as bonded within 1.22 times the sum of their covalent radii plus 0.1 Å, and hollows of different stacking aren't told apart.", "search": "The learned potential PET-MAD began 18 scans and 40 guesses with the bonds half made, and refined the lowest, which it also tried at 24 other places. Another learned potential climbed from 32 copies of the lowest tops. DFT tried 3 of the lowest paths, and a lower one may exist. Moves between sites and conformers are taken to be faster than the step. One calculator jumped between all these structures, which is the likely cause of any warning on its trajectory's energy.", "known_errors": ["Against 15 barriers of small molecules on Ru, Rh, Ir and NiAl, derived from measurements (three are those of functionals that match molecular beams, one of them RPBE), the mean absolute error was 0.41 eV (46% of the mean size) in rev-vdW-DF2, 0.50 (55%) in r²SCAN+rVV10, 0.35 (39%) in optB88-vdW and 0.16 (18%) in RPBE. On average rev-vdW-DF2 put the 7 from the gas 0.56 eV (77%) too low, the 5 splittings on the surface 0.29 eV (31%) too low and the 3 recombinations 0.28 eV (22%) too high. In rev-vdW-DF2, 29 differences between them of over 0.2 eV (0.87 on average) were 58% off, and 86% had the right sign. So rev-vdW-DF2 missed our pass mark (0.2 eV and 25%, with differences under 50% off and 85% right in sign). RPBE met it. Trends between faces are barely tested. No measured case had a halogen, a precursor or a large ligand, or was on Mo or a silicide.", "A random 162 steps were searched again on PET-MAD alone, about three times as hard and from another seed. In rev-vdW-DF2 its top was over 0.1 eV lower (about 14% of a typical barrier) in 24, and that much higher in 11. Only 10 of the lower ones were converged saddles that lead to the products, and those were at most 0.5 eV lower.", "As a test of the program alone, VASP made r²SCAN+rVV10 single points on the same structures for 1099 steps of smaller fragments without spin. Its barriers differed from our DFT code's by a mean 0.004 eV (0.6% of their mean size), and by at most 0.03."], "outcome": "The top is a saddle that was converged on DFT's forces, with a negative curvature along its mode. DFT relaxations from its two sides gave the structures before and after it. Those could stop at 0.05 eV/Å, so either may be a shelf and no true minimum.", "top_above_the_reactants_eV": {"rev-vdW-DF2": 0.88, "r²SCAN+rVV10": 1.0, "optB88-vdW": 0.95, "RPBE": 0.98, "range": "0.12 eV, 13% of their mean size (0.12 eV without RPBE)"}, "reaction_energy_eV": {"rev-vdW-DF2": 0.06, "r²SCAN+rVV10": 0.12, "optB88-vdW": 0.12, "RPBE": 0.24, "range": "0.18 eV, 133% of their mean size (0.06 eV without RPBE)", "signs": "agree"}, "rates": {"about": "By transition-state theory, at kT/h over the highest in free energy of the top and the two sides, with no tunnelling, diffusion or count of equivalent paths. Where two fragments meet, a constant is per site, and is to be multiplied by both coverages. The adsorbate's atoms vibrate harmonically on a rigid slab, with imaginary modes and those under 50 cm⁻¹ raised to that, which understates the entropy of what is loosely bound.", "°C": [200, 300, 400], "forward": {"rev-vdW-DF2_zero_point_change_to_the_top_eV": -0.15, "rev-vdW-DF2_prefactor_over_the_top_at_300_°C_per_s": "1.1e+13", "log10_rate_constant_per_s": {"rev-vdW-DF2": [5.2, 6.6, 7.6], "r²SCAN+rVV10": [3.9, 5.5, 6.7], "optB88-vdW": [4.4, 6.0, 7.1], "RPBE": [4.1, 5.7, 6.8], "range": [1.3, 1.1, 0.9], "range_without_RPBE": [1.3, 1.1, 0.9]}}, "backward": {"rev-vdW-DF2_zero_point_change_to_the_top_eV": -0.03, "rev-vdW-DF2_prefactor_over_the_top_at_300_°C_per_s": "1.1e+13", "log10_rate_constant_per_s": {"rev-vdW-DF2": [4.6, 6.1, 7.1], "r²SCAN+rVV10": [4.0, 5.6, 6.7], "optB88-vdW": [4.4, 6.0, 7.0], "RPBE": [5.4, 6.8, 7.7], "range": [1.4, 1.2, 1.0], "range_without_RPBE": [0.6, 0.5, 0.4]}}}, "in_rev-vdW-DF2": {"apart": {"CH2CHCHC*": "C to 1 Si and 2 Ti; C to 1 Ti; C to 1 Si (×2)", "CHCHCHC*": "C to 2 Si and 2 Ti; C to 1 Ti (×2); C to 1 Si and 2 Ti", "H*": "H to 1 Si"}, "along_the_path": {"before": {"eV_against_the_top_on_the_structures_mesh": -0.23, "parting_C6–H8_Å": 1.15, "bonded": "C to 2 Si and 2 Ti; C to 1 Ti; C to 1 Si and 1 Ti; H to 1 Ti"}, "top": {"eV_against_the_top_on_the_structures_mesh": 0.0, "parting_C6–H8_Å": 1.5, "bonded": "C to 2 Si and 2 Ti; C to 1 Ti; C to 1 Si and 1 Ti; H to 1 Ti"}, "after": {"eV_against_the_top_on_the_structures_mesh": -0.89, "parting_C6–H8_Å": 3.03, "bonded": "C to 2 Si and 2 Ti; C to 1 Ti (×2); C to 1 Si and 2 Ti; H to 1 Si"}}, "at_the_top": {"bonds_to_the_slab_Å": {"C1–Si(s)": [1.92, 2.01], "C1–Ti(s)": [2.26, 2.37], "C2–Ti(s)": [2.4], "C6–Si(s)": [1.93], "C6–Ti(s)": [2.39], "H8–Ti(s)": [1.89]}, "own_bonds_Å": {"C1–C2": 1.46, "C2–H3": 1.09, "C2–C4": 1.38, "C4–H5": 1.09, "C4–C6": 1.46, "C6–H7": 1.1}, "bader_charge_e": -2.61, "bader_charges_e": {"C1": -1.58, "C2": -0.11, "H3": 0.05, "C4": -0.08, "H5": 0.05, "C6": -0.85, "H7": 0.06, "H8": -0.15}, "work_function_eV": {"clean": 4.95, "with_it": 4.47}, "d_band_centre_of_the_bonded_atoms_when_clean_eV": 1.01, "largest_move_of_a_slab_atom_Å": 0.4, "wavenumbers_cm-1": "1059i 155 202 288 328 394 475 505 622 718 768 786 892 989 1032 1083 1133 1182 1353 1392 1456 2957 3036 3051", "structure_Å": "C1 0.00 0.00 0.48; C2 -0.77 -0.88 1.35; H3 -1.70 -0.54 1.83; C4 -0.41 -2.21 1.51; H5 -1.01 -2.86 2.14; C6 0.91 -2.63 1.02; H7 1.54 -3.07 1.80; H8 0.57 -3.99 0.48; Ti(s) 1.02 1.20 -1.29; Ti(s) -1.13 -1.29 -0.99; Si(s) 1.68 -1.07 0.18; Si(s) -1.30 1.33 0.01; Ti(s) 1.57 -3.60 -1.07"}}, "run_times": ["a search for a fragment's poses with the learned potential PET-MAD (98 atoms): 474 s on 16 vCPUs (Intel Xeon).", "a search for a step's saddles with the learned potential PET-MAD (98 atoms): 1,042 s on 16 vCPUs (AMD EPYC).", "rev-vdW-DF2 search for a saddle and its ends in our DFT code, with the learned potential PET-MAD choosing the steps (98 atoms): 630 s on 16 vCPUs (AMD EPYC).", "rev-vdW-DF2 relaxation of a slab in our DFT code (90 atoms): 52 s on 16 vCPUs (Intel Xeon).", "rev-vdW-DF2 single point on a slab in our DFT code, with a search for lower electronic states, 3 runs (90 to 98 atoms): 31 to 443 s each on 16 vCPUs (AMD EPYC, Intel Xeon).", "r²SCAN+rVV10 single point on a slab in our DFT code, with a search for lower electronic states, 2 runs (90 to 98 atoms): 119 to 182 s each on 16 vCPUs (AMD EPYC, Intel Xeon).", "optB88-vdW single point on a slab in our DFT code, with a search for lower electronic states, 2 runs (90 to 98 atoms): 33 to 98 s each on 16 vCPUs (AMD EPYC, Intel Xeon).", "RPBE single point on a slab in our DFT code, with a search for lower electronic states, 2 runs (90 to 98 atoms): 44 to 63 s each on 16 vCPUs (AMD EPYC).", "searches for saddles and their ends with a learned potential, and not DFT (98 atoms): 25 s on one shared H100.", "rev-vdW-DF2 force constants of an adsorbate by finite differences in our DFT code, 2 runs (98 atoms): 313 to 367 s each on 16 vCPUs (AMD EPYC)."]}